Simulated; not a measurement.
{"material": "amorphous SiO₂/largely crystalline HfO₂ with an oxide layer of 50% Ca and 50% Sn", "family": "dipole layers between amorphous silica and largely crystalline hafnia", "design": {"dopant": "Sn", "codopant": "Ca", "share": 50}, "added_cations_1e14_per_cm2": {"Ca": 3.63, "Sn": 3.63}, "method": "Learned potentials made this structure. NEP89 quenched the two films, and PET-MAD relaxed them, and then, with every mass set to 25 u, melted the middle of the stack at 5000 K, held it at 3200 K for 4.5 ps, cooled it to 1400 K in 9 ps and then to 100 K, and relaxed it. r²SCAN at 500 eV (PAW, Γ point, dipole correction) then relaxed it for up to 12 steps, towards 0.12 eV/Å. Atoms tagged 0 stayed where the potentials put them, and those tagged 2 moved as one body. The undoped stacks' and crystalline oxides' values were calculated beforehand in the DFT code, with the same PAW files. A threshold shift is the vacuum step of a blank, which is the same stack with a layer of HfO₂, less this stack's.", "check_against_measurements": "This method missed its check: for six elements, differences between mean shifts were 0.32 V off, where 0.25 was allowed and predicting no change gives 0.44. That supports a large change's direction, and not its size. The other quantities are unchecked. No measured shift was compared for Ca. No measured shift was compared for Sn.", "limits": "There is no silicon channel, gate metal or fixed charge, and the layer was put at the interface by hand. The potentials have no explicit long-range electrostatics. PET-MAD's energies favour large dipoles more than r²SCAN's do, so it probably exaggerates differences between layers. The slab's free faces can set its gap. The melt's height is fixed by an assumed volume for each oxide, which the added thickness mostly repeats.", "note": "This is one small glass. Its step scatters from glass to glass by 0.6 to 1.2 V, depending on the layer, so only the mean of many is a prediction. A state's shares are as the DFT code divides it among the atoms, and another division would give other shares.", "zero_of_the_shifts": "The blank only adds HfO₂ to HfO₂, which should shift nothing, yet its vacuum step lies 0.26 ± 0.05 V from that of the stack with no layer, for an unknown cause. So the zero of these shifts is unsure by about that much, and those from the blank were mostly more negative than the measured ones.", "threshold_shift_of_all_cells_V": {"mean": -0.522, "standard_error": 0.074, "cells": 123, "mean_from_the_stack_with_no_layer": -0.273}, "r2SCAN": {"vacuum_step_hafnia_less_silica_eV": -1.988, "slab_gap_eV": 3.179, "highest_filled_state_shares": {"Si": 0.03, "O": 0.95, "Hf": 0.01, "Sn": 0.01, "Ca": 0.0}, "lowest_empty_state_shares": {"Si": 0.02, "O": 0.57, "Hf": 0.09, "Sn": 0.29, "Ca": 0.02}, "threshold_shift_V": 0.147, "largest_force_left_eV_per_angstrom": 0.086, "dopants": {"Ca": {"effective_coordination_number": 6.21, "oxygen_bond_angstrom": 2.423, "share_of_its_oxygens_on_Si": 0.45, "share_of_its_oxygens_on_Hf": 0.65}, "Sn": {"effective_coordination_number": 5.56, "oxygen_bond_angstrom": 2.075, "share_of_its_oxygens_on_Si": 0.25, "share_of_its_oxygens_on_Hf": 0.75}}, "Si_O_Si_bridges": 41, "oxygens_on_one_Si": 14, "O_O_bonds": 0}, "structure_from_the_learned_potentials": {"cell_angstrom": [10.5, 10.5, 29.0], "elements": "Si O O O O Si Si O O O Si O Si O O Si Si O Si Si O O O O O O O Si O O Si O O O O O O O Si O Si Si O O Si O Si O O O O Si O O O O Si O O O Si O O Si O O Si O O Si Si Si O O O O Hf O O Hf Hf O O O O O Hf O O O O O Hf O O O Hf O O O O O O Hf O O Hf Hf Hf O O O O O Hf O O Hf Hf Hf O O Hf O O Hf O O O O Hf Hf O O Hf O Hf O Hf Hf O Hf Hf O Sn Ca O Sn O O O O Ca Sn O Sn O O Ca O Ca O O O", "tags": "11111010010010001101010101001101001111001001101010010010000111100101101111211121121112111212112221221111212212122111111222222121212211222212222211111111111111111111", "positions_angstrom": [[5.358, 1.625, 16.674], [8.594, 3.768, 15.04], [9.025, 0.127, 18.102], [7.062, 1.325, 13.606], [5.985, 4.052, 14.103], [1.683, 9.349, 5.927], [9.152, 6.977, 9.633], [3.358, 4.165, 8.522], [4.925, 0.256, 5.684], [8.666, 8.372, 10.38], [9.61, 0.079, 6.111], [5.833, 0.377, 8.151], [3.466, 1.537, 11.316], [0.012, 7.313, 8.803], [5.95, 8.423, 5.355], [5.747, 9.278, 8.421], [8.378, 2.059, 10.033], [2.338, 2.647, 11.722], [7.364, 8.308, 6.199], [9.406, 4.568, 11.648], [2.105, 6.207, 7.77], [1.369, 9.956, 14.204], [8.967, 1.576, 5.933], [7.228, 6.142, 14.98], [4.511, 8.769, 7.475], [5.503, 8.616, 9.862], [7.072, 8.589, 7.782], [4.584, 9.181, 5.881], [6.999, 2.142, 10.884], [2.859, 0.073, 11.662], [1.116, 0.447, 8.232], [8.247, 4.78, 12.754], [8.209, 4.13, 6.623], [3.106, 8.949, 5.203], [9.632, 9.904, 12.473], [1.43, 8.522, 11.851], [9.278, 3.286, 10.663], [7.05, 10.121, 11.736], [8.014, 2.541, 6.855], [8.266, 6.064, 8.523], [8.598, 9.806, 11.215], [0.682, 6.831, 7.398], [0.907, 7.991, 6.32], [8.97, 0.574, 10.265], [4.137, 7.841, 10.359], [1.533, 2.036, 8.217], [6.512, 1.203, 12.136], [8.243, 2.182, 8.427], [1.776, 4.989, 10.388], [2.145, 10.183, 7.238], [6.48, 2.259, 6.447], [1.962, 9.52, 10.737], [10.131, 0.107, 7.668], [10.202, 5.732, 6.742], [4.081, 7.837, 11.95], [7.892, 6.78, 6.03], [8.597, 5.654, 6.974], [3.987, 2.076, 7.257], [8.492, 9.428, 5.791], [9.491, 5.938, 10.825], [2.003, 4.241, 11.838], [3.908, 6.377, 9.688], [1.067, 10.439, 9.761], [5.31, 1.259, 6.888], [0.48, 10.253, 5.233], [3.678, 1.792, 9.743], [3.064, 2.584, 8.455], [2.938, 8.743, 9.719], [0.737, 8.057, 16.891], [2.675, 5.5, 9.09], [10.274, 10.351, 13.934], [7.466, 4.683, 14.22], [0.172, 0.17, 20.131], [0.344, 2.65, 19.342], [1.911, 9.277, 21.983], [4.272, 2.118, 15.587], [3.998, 3.984, 14.416], [6.647, 0.762, 16.295], [8.91, 9.277, 21.981], [2.821, 8.506, 13.395], [0.25, 9.199, 18.484], [3.662, 8.951, 23.795], [5.728, 2.843, 17.728], [5.278, 8.611, 18.867], [0.359, 2.758, 16.559], [1.907, 1.304, 21.781], [0.008, 4.157, 17.958], [0.113, 5.286, 20.091], [3.708, 5.875, 20.09], [5.41, 4.026, 21.981], [8.661, 2.885, 18.023], [8.911, 4.029, 21.985], [5.521, 6.753, 19.64], [3.681, 0.109, 20.123], [3.66, 1.258, 23.736], [0.16, 6.51, 23.746], [3.662, 10.39, 22.265], [7.03, 2.752, 19.936], [7.161, 6.509, 23.741], [1.912, 4.029, 21.98], [7.296, 7.901, 19.898], [7.101, 0.222, 19.908], [8.845, 5.398, 18.057], [5.248, 1.671, 19.675], [0.163, 3.699, 23.795], [5.916, 5.878, 17.839], [5.41, 7.805, 23.371], [0.16, 10.392, 22.266], [7.133, 4.172, 18.444], [7.159, 3.699, 23.797], [0.269, 5.381, 15.824], [0.16, 8.953, 23.794], [8.908, 1.305, 21.785], [6.799, 8.41, 16.535], [1.801, 6.521, 19.721], [3.535, 2.656, 19.662], [1.689, 5.464, 17.974], [8.863, 1.516, 19.58], [8.932, 6.709, 19.662], [8.91, 7.805, 23.372], [8.912, 6.556, 21.787], [3.662, 6.509, 23.743], [5.41, 2.554, 23.371], [5.408, 1.304, 21.785], [0.16, 1.259, 23.738], [1.937, 1.46, 19.692], [7.159, 8.95, 23.796], [0.067, 7.822, 19.964], [5.408, 6.552, 21.788], [3.608, 7.779, 16.988], [8.911, 2.554, 23.371], [1.91, 7.806, 23.375], [4.678, 0.628, 17.84], [7.119, 5.378, 20.122], [0.161, 5.144, 22.272], [5.412, 9.276, 21.979], [3.662, 5.143, 22.27], [7.161, 1.258, 23.742], [7.285, 9.266, 18.35], [7.161, 5.141, 22.269], [1.909, 6.556, 21.79], [1.911, 2.554, 23.367], [7.162, 10.392, 22.268], [3.66, 3.7, 23.795], [5.355, 7.075, 15.969], [8.718, 1.519, 15.977], [8.958, 8.131, 18.099], [1.998, 6.592, 16.241], [3.195, 4.809, 12.74], [1.901, 0.216, 17.948], [4.871, 1.515, 12.132], [2.195, 8.399, 19.199], [1.969, 1.249, 15.653], [3.576, 9.44, 18.285], [10.312, 1.499, 14.254], [0.159, 3.648, 14.705], [2.003, 7.078, 14.342], [3.934, 5.538, 15.651], [6.746, 9.765, 14.509], [2.106, 3.249, 14.594], [9.126, 7.399, 15.938], [4.69, 8.452, 14.563], [9.213, 9.712, 15.016], [0.385, 4.333, 12.509]]}, "structure_after_r2SCAN": {"cell_angstrom": [10.5, 10.5, 29.0], "elements": "Si O O O O Si Si O O O Si O Si O O Si Si O Si Si O O O O O O O Si O O Si O O O O O O O Si O Si Si O O Si O Si O O O O Si O O O O Si O O O Si O O Si O O Si O O Si Si Si O O O O Hf O O Hf Hf O O O O O Hf O O O O O Hf O O O Hf O O O O O O Hf O O Hf Hf Hf O O O O O Hf O O Hf Hf Hf O O Hf O O Hf O O O O Hf Hf O O Hf O Hf O Hf Hf O Hf Hf O Sn Ca O Sn O O O O Ca Sn O Sn O O Ca O Ca O O O", "tags": "11111010010010001101010101001101001111001001101010010010000111100101101111211121121112111212112221221111212212122111111222222121212211222212222211111111111111111111", "positions_angstrom": [[5.061, 1.433, 16.4], [8.371, 3.655, 14.83], [8.671, 0.058, 17.833], [6.945, 1.235, 13.615], [5.798, 3.918, 13.86], [1.683, 9.349, 5.927], [9.132, 6.993, 9.6], [3.358, 4.165, 8.522], [4.925, 0.256, 5.684], [8.561, 8.372, 10.292], [9.61, 0.079, 6.111], [5.833, 0.377, 8.151], [3.389, 1.498, 11.291], [0.012, 7.313, 8.803], [5.95, 8.423, 5.355], [5.747, 9.278, 8.421], [8.326, 2.06, 10.022], [2.237, 2.599, 11.663], [7.364, 8.308, 6.199], [9.316, 4.584, 11.558], [2.105, 6.207, 7.77], [1.18, 9.838, 14.142], [8.967, 1.576, 5.933], [6.957, 6.017, 14.779], [4.511, 8.769, 7.475], [5.479, 8.622, 9.861], [7.072, 8.589, 7.782], [4.584, 9.181, 5.881], [6.964, 2.151, 10.908], [2.788, 0.034, 11.652], [1.116, 0.447, 8.232], [8.097, 4.757, 12.598], [8.209, 4.13, 6.623], [3.106, 8.949, 5.203], [9.525, 9.765, 12.386], [1.316, 8.468, 11.718], [9.226, 3.305, 10.581], [6.956, 10.122, 11.68], [8.014, 2.541, 6.855], [8.266, 6.064, 8.523], [8.497, 9.78, 11.141], [0.682, 6.831, 7.398], [0.907, 7.991, 6.32], [8.915, 0.578, 10.267], [4.102, 7.851, 10.324], [1.533, 2.036, 8.217], [6.43, 1.191, 12.118], [8.243, 2.182, 8.427], [1.693, 4.966, 10.314], [2.145, 10.183, 7.238], [6.48, 2.259, 6.447], [1.918, 9.498, 10.679], [10.131, 0.107, 7.668], [10.202, 5.732, 6.742], [3.985, 7.84, 11.906], [7.892, 6.78, 6.03], [8.597, 5.654, 6.974], [3.987, 2.076, 7.257], [8.492, 9.428, 5.791], [9.466, 5.984, 10.819], [1.873, 4.196, 11.746], [3.9, 6.37, 9.691], [1.029, 10.455, 9.756], [5.31, 1.259, 6.888], [0.48, 10.253, 5.233], [3.659, 1.763, 9.734], [3.064, 2.584, 8.455], [2.916, 8.756, 9.663], [0.413, 7.878, 16.693], [2.675, 5.5, 9.09], [10.097, 10.237, 13.846], [7.255, 4.585, 14.017], [-0.21, 0.082, 19.84], [-0.065, 2.57, 19.132], [1.502, 9.2, 21.672], [4.082, 1.895, 15.213], [3.813, 3.846, 14.226], [6.338, 0.471, 16.213], [8.501, 9.2, 21.67], [2.624, 8.414, 13.307], [-0.124, 9.115, 18.206], [3.253, 8.874, 23.484], [5.414, 2.712, 17.373], [4.912, 8.56, 18.555], [0.103, 2.663, 16.394], [1.498, 1.227, 21.47], [-0.367, 4.078, 17.74], [-0.288, 5.208, 19.776], [3.32, 5.813, 19.792], [5.001, 3.948, 21.67], [8.298, 2.811, 17.743], [8.502, 3.952, 21.674], [5.137, 6.698, 19.345], [3.285, 0.031, 19.824], [3.251, 1.181, 23.424], [-0.25, 6.433, 23.435], [3.253, 10.313, 21.954], [6.622, 2.699, 19.641], [6.752, 6.432, 23.43], [1.503, 3.952, 21.669], [6.905, 7.837, 19.586], [6.691, 0.163, 19.594], [8.465, 5.335, 17.749], [4.856, 1.593, 19.38], [-0.246, 3.622, 23.483], [5.546, 5.785, 17.564], [5.001, 7.727, 23.06], [-0.249, 10.315, 21.955], [6.76, 4.09, 18.142], [6.75, 3.622, 23.485], [-0.04, 5.281, 15.585], [-0.249, 8.875, 23.483], [8.499, 1.228, 21.473], [6.514, 8.234, 16.268], [1.416, 6.453, 19.42], [3.145, 2.577, 19.374], [1.366, 5.313, 17.725], [8.483, 1.441, 19.286], [8.533, 6.653, 19.36], [8.501, 7.728, 23.061], [8.503, 6.479, 21.476], [3.253, 6.432, 23.432], [5.001, 2.476, 23.06], [4.999, 1.227, 21.474], [-0.249, 1.182, 23.426], [1.544, 1.379, 19.397], [6.75, 8.873, 23.484], [-0.316, 7.738, 19.688], [4.999, 6.475, 21.476], [3.263, 7.635, 16.771], [8.502, 2.476, 23.059], [1.501, 7.729, 23.064], [4.208, 0.569, 17.535], [6.724, 5.311, 19.818], [-0.248, 5.067, 21.961], [5.002, 9.198, 21.668], [3.252, 5.065, 21.959], [6.752, 1.181, 23.431], [6.926, 9.222, 18.014], [6.752, 5.064, 21.958], [1.5, 6.479, 21.479], [1.502, 2.477, 23.056], [6.753, 10.315, 21.957], [3.251, 3.623, 23.484], [5.049, 6.929, 15.771], [8.358, 1.411, 15.67], [8.599, 8.075, 17.822], [1.692, 6.439, 16.014], [3.075, 4.779, 12.618], [1.501, 0.114, 17.671], [4.795, 1.496, 12.109], [1.827, 8.339, 18.968], [1.748, 1.18, 15.488], [3.186, 9.341, 17.998], [10.135, 1.395, 14.088], [-0.06, 3.526, 14.54], [1.766, 6.933, 14.131], [3.692, 5.386, 15.455], [6.499, 9.567, 14.298], [1.897, 3.201, 14.466], [8.824, 7.213, 15.734], [4.435, 8.375, 14.449], [8.989, 9.626, 14.89], [0.268, 4.285, 12.421]]}, "run_times": ["melt and quench of 2 cells with the learned potential PET-MAD, 64 runs (164 atoms): 2,916 to 5,098 s each on 4 vCPUs (AMD EPYC, Intel Xeon).", "r²SCAN relaxation, 128 runs (164 atoms): 119 to 1,020 s each on 16 vCPUs (AMD EPYC, Intel Xeon).", "HSE06 single point, 2 runs (164 atoms): 821 to 843 s each on 16 vCPUs (Intel Xeon)."]}